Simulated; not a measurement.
{"formula": "PdPt2Cu2", "space_group": "Cmmm", "property": "Bader charges", "method": {"name": "r²SCAN, with Bader's analysis of the density", "program": "our DFT code", "known_error": "In our tests on over 100 crystals, our DFT code's and VASP's mean charges of an element differed by 0.01 e in the median, and by about 0.3 e at most, in perchlorates, where our DFT code's match a calculation with all the electrons."}, "notes": ["A Bader charge is not an oxidation state: in a salt it's usually smaller, and in an alloy it also counts how the atoms share the space.", "Our own script averages the atoms' charges, and gives any maximum of the density on a bond between two like atoms of a non-metal or metalloid to those atoms.", "Electrons between the atoms, as in an electride, count as an atom's unless the density has a maximum there.", "The values leave out spin–orbit coupling."], "structure": {"cell": {"a": 2.716, "b": 18.957, "c": 2.725}, "sites": [["Pd", "2a", 0, 0, 0], ["Pt", "4i", 0, 0.1892, 0], ["Cu", "4j", 0, 0.4057, 0.5]], "relaxed_in": "r²SCAN", "starting_structure": "a calculated one from the Alexandria database"}, "values": {"mean_charges_e": {"Pd": -0.25, "Pt": -0.2, "Cu": 0.33}, "mean_basin_volumes_Å3": {"Pd": 15.4, "Pt": 16.9, "Cu": 10.5}}, "ground_state": {"method": "r²SCAN", "program": "our DFT code", "energy_above_hull_meV_per_atom": 92, "magnetic_order": "none"}, "run_times": {"this_property": ["Our DFT code, r²SCAN single point with Bader charges (5 atoms, 1,440 k-points): 41 s on 4 vCPUs (Intel Xeon)."]}}